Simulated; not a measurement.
{"formula": "BaInMoF6", "space_group": "P-3", "property": "relaxed structure and formation energy", "method": {"name": "r²SCAN+U (U = 2.7 eV on Mo)", "program": "dft", "known_error": "On oxides and halides with a U in our tests, it missed measured formation enthalpies by 0.03 eV per atom and volumes by 1% on average. Its competing phases and elements may have used any of our builds. Put on one zero, their energies agreed within 0.13 meV per atom in nine of ten, but about one magnetic run in fifty ended in another state."}, "notes": ["The hull is built from a list of measured and predicted phases of these elements, in the same method. Most of those were relaxed by a learned potential and then loosely by DFT, which in a few left the potential's cell as it was.", "The energies of the metals with a U, and of O₂, F₂ and Cl₂, each have a shift that is fitted to measured formation enthalpies.", "In our tests on fluorides of Cr and Co, the method favoured the metal's higher valence by about 0.2 eV per metal atom, which bears on the energy above the hull.", "A label such as In1 counts that element's sites, in the structure's order.", "The formation energy is relative to bcc Ba, tetragonal In, Mo's fitted energy and F₂'s fitted energy.", "Our list of phases has no other structure of this formula, so none was compared.", "The gap in r²SCAN+U may be too narrow, but a U on Mo or W can also open a gap in a crystal that is really a metal.", "r²SCAN+U can choose the wrong magnetic order, or give one to a crystal that really has none."], "caution": "Some of these results are doubtful; see the notes after them.", "structure": {"cell": {"a": 6.639, "c": 8.344}, "sites": [["Ba", "2d", "1/3", "2/3", 0.1918], ["In", "1a", 0, 0, 0], ["In", "1b", 0, 0, 0.5], ["Mo", "2d", "1/3", "2/3", 0.749], ["F", "6g", 0.0422, 0.3982, 0.6405], ["F", "6g", 0.0895, 0.6812, 0.8955]], "relaxed_in": "r²SCAN+U (U = 2.7 eV on Mo)", "before_relaxation": {"source": "a calculated one from the Alexandria database", "space_group": "P-31c", "cell": {"a": 6.677, "c": 8.99}, "sites": [["Ba", "2c", "1/3", "2/3", 0.25], ["In", "2b", 0, 0, 0], ["Mo", "2d", "2/3", "1/3", 0.25], ["F", "12i", 0.0604, 0.399, 0.6285]]}}, "values": {"formation_energy_eV_per_atom": -3.0, "energy_above_hull_meV_per_atom": 111, "band_gap_eV": 2.61, "gap_is_direct": false, "least_direct_gap_eV": 2.72, "density_g_per_cm3": 4.82, "volume_Å3_per_atom": 17.7, "magnetic_order": "antiferromagnetic", "kind_of_order_is_decided_in_this_method": false, "net_moment_μB_per_formula_unit": 0.0, "dimensions_of_bonding": 3, "is_polar": false, "nearest_neighbours_Å": {"Mo–F": 2.07, "In–F": 2.62, "Ba–F": 2.69}, "neighbours": {"Ba": "9 F (3 at 2.69, 3 at 2.70 and 3 at 2.98 Å)", "In1": "6 F at 2.62 Å", "In2": "6 F at 2.78 Å", "Mo": "6 F at 2.07 Å [MoF₆ octahedron, angles 83 to 102°]", "F1": "1 Mo at 2.07 Å, 1 Ba at 2.70 Å and 1 In at 2.78 Å", "F2": "1 Mo at 2.07 Å, 1 In at 2.62 Å and 2 Ba at 2.69 and 2.98 Å"}, "shortest_distances_of_other_pairs_Å": {"Ba–Mo": 3.7}, "lowest_mixture_of_other_formulas": [{"formula": "Ba3In2F12", "space_group": "P4/mbm", "share_of_atoms": 0.472, "formation_energy_eV_per_atom": -3.618, "structure_is_from": "the Materials Project"}, {"formula": "BaIn2F8", "space_group": "C2/m", "share_of_atoms": 0.306, "formation_energy_eV_per_atom": -3.236, "structure_is_from": "Alexandria"}, {"formula": "MoF3", "space_group": "R-3c", "share_of_atoms": 0.148, "formation_energy_eV_per_atom": -2.795, "structure_is_from": "the Materials Project"}, {"formula": "Mo", "share_of_atoms": 0.074}], "energy_above_that_mixture_meV_per_atom": 111}, "notes_on_the_results": {"notes": ["DFT reaches this structure both by itself and after a learned potential has taken the relaxation's first steps. No distortion of lower symmetry was looked for, except any that an order of spins or orbitals brings, so the crystal may be unstable against one.", "The lowest orders that were compared lie within 1 meV per magnetic atom of each other, so in this method the crystal would order only below about 10 K, if at all, unless other pairs of spins couple more strongly.", "The crystal's relaxation began in space group P-31c with 18 atoms in the primitive cell, and didn't keep that symmetry.", "Through its 9 F, Ba shares a face with 1 Mo, edges with 3 Ba, 3 In and 3 Mo, and corners with 3 In. Through its 6 F, In1 shares edges with 6 Ba, and corners with 6 Mo. Through its 6 F, In2 shares corners with 6 Ba and 6 Mo. Through its 6 F, Mo shares a face with 1 Ba, edges with 3 Ba, and corners with 6 In.", "The lowest calculated mixture of competing phases rests on the fitted energy of Mo, with which that metal's compounds are usually off by 0.1 eV for each of its atoms, and seldom by over 0.3. Alloys and other metal-rich compounds of Mo are left out in r²SCAN+U, and one of them might lower the mixture.", "The magnetic order is undecided, since the lowest states are too close to rank with confidence.", "The gap depends on the order: in r²SCAN+U and on the same k-points, another state, with a net moment of 3.0 μB per formula unit, has a gap that is 0.16 eV narrower.", "Occupations of the d shells' natural orbitals, out of 1 for each spin, with U = 2.7 eV on Mo: Mo, majority 0.99 × 2, 0.98, 0.23 × 2 and minority 0.20 × 2, 0.09 × 3.", "The band gap is indirect, from a point near k = (0.33, 0.33, 0.29) to Γ. The least direct gap lies at Γ. Here k is in the reciprocal axes of the conventional cell."]}, "run_times": {"relaxation_and_ground_state": ["The learned potential PET-MAD, first guess at the structure, which DFT may not use (18 atoms): 14 s on 4 vCPUs (Intel Xeon).", "r²SCAN+U single point, 9 runs (18 atoms, spin-polarised): from 17 s (48 k-points, light settings) to 41 s (81 k-points, light settings) on 4 vCPUs (AMD EPYC), summing to 4.0 min.", "r²SCAN+U single point, 17 runs (spin-polarised): from 7 s (18 atoms, 96 k-points, light settings) to 31 s (36 atoms, 72 k-points, light settings) on 16 vCPUs (AMD EPYC), summing to 4.8 min.", "r²SCAN+U relaxation, 11 runs (spin-polarised): from 7 s (18 atoms, 3×3×3 k-mesh, 2 steps) to 44 s (36 atoms, 75 k-points, 2 steps) on 16 vCPUs (AMD EPYC), summing to 4.0 min.", "r²SCAN+U single point (18 atoms, 48 k-points, light settings): 11 s on 4 vCPUs (AMD EPYC).", "r²SCAN+U single point with band energies, 3 runs (18 atoms, 150 k-points, spin-polarised): from 24 s (bands at 7 k-points) to 34 s (bands at 39 k-points) on 16 vCPUs (AMD EPYC), summing to 84 s.", "Together these used 3.0 vCPU-hours."]}}